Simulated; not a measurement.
{"formula": "VPd3Cu2", "space_group": "P4/mmm", "property": "magnetic ordering temperature, exchange couplings and magnons", "method": {"name": "r²SCAN linear response, with a classical Monte Carlo", "program": "The DFT code and UppASD 6.0.2"}, "notes": ["The spins are turned slightly, with all the electrons free to relax, and the energy is mapped on E = −Σ J e·e over pairs of unit vectors, so a positive J favours parallel spins.", "The Curie–Weiss temperature is much rougher than an ordering temperature, and can have the wrong sign where couplings compete.", "A coupling's neighbours are the number of such pairs that an atom of its first site has, on average.", "The remaining notes are on the crystal's structure and ground state.", "r²SCAN can give a metal moments that are too large, or that the real one lacks, and can choose the wrong order."], "caution": "Some of these results are doubtful; see the notes after them.", "values": {"neel_temperature_K": 142, "mean_field_temperature_K": 200, "curie_weiss_temperature_K": -149, "model_keeps_the_order": true, "magnon_bandwidth_meV": 223, "fastest_magnon_speed_km_per_s": 59, "mean_spins_with_what_they_induce_μB": {"V": 2.28}, "chief_couplings": [{"pair": "V–V", "distance_Å": 2.79, "neighbours": 2, "spins": "opposed", "J_meV": -36.9}, {"pair": "V–V", "distance_Å": 2.79, "neighbours": 2, "spins": "parallel", "J_meV": 23.5}, {"pair": "V–V", "distance_Å": 3.95, "neighbours": 4, "spins": "opposed", "J_meV": -7.2}, {"pair": "V–V", "distance_Å": 5.58, "neighbours": 2, "spins": "parallel", "J_meV": 11.0}, {"pair": "V–V", "distance_Å": 5.58, "neighbours": 2, "spins": "parallel", "J_meV": -2.4}, {"pair": "V–V", "distance_Å": 6.24, "neighbours": 4, "spins": "opposed", "J_meV": 0.6}, {"pair": "V–V", "distance_Å": 6.24, "neighbours": 4, "spins": "parallel", "J_meV": 0.2}, {"pair": "V–V", "distance_Å": 14.56, "neighbours": 16, "spins": "half opposed", "J_meV": -0.38}]}, "structure": {"cell": {"a": 2.791, "c": 10.522}, "sites": [["V", "1a", 0, 0, 0], ["Pd", "1d", 0.5, 0.5, 0.5], ["Pd", "2h", 0.5, 0.5, 0.1731], ["Cu", "2g", 0, 0, 0.3399]], "relaxed_in": "r²SCAN", "starting_structure": "a calculated one from the Alexandria database"}, "ground_state": {"method": "r²SCAN", "program": "dft", "energy_above_hull_meV_per_atom": 30, "magnetic_order": "antiferromagnetic"}, "notes_on_the_results": {"notes": ["In this calculation it is a metal.", "All of one atom's couplings add up to: V +173 meV. In such a sum each counts as positive where it favours this order. The model fades them out between 12 and 24 Å, and each sum is of the faded ones, though the chief couplings are given whole. Pairs that the crystal's symmetry relates have different couplings in this order, which no Heisenberg model on a rigid lattice would give. One cause may be that the order strains the cell, so that the pairs' lengths differ from those listed by up to 0.03 Å. The couplings are therefore averaged for all but the magnons, and then add up to: V +51.8 meV. In the model, parallel spins lie 45 meV per spin above this order, with the structure held.", "In the model this order is stable against every small turn, so no spiral, canting or other order lies lower.", "Couplings that oppose this order cancel 37% of those that favour it. The Monte Carlo's figure is sensitive to errors in that share.", "The magnons are from linear spin-wave theory without anisotropy. The long waves' speed in the slowest direction couldn't be settled. The higher magnons would be broadened by the electrons' spin flips.", "The response is on a k-mesh of 648 points, with a smearing of 0.1 eV.", "A metal's distant couplings converge slowly. In our test on 142 metals of up to 16 atoms, by the force theorem, a k-mesh 1.5 times as fine, with the couplings faded out by 36 Å, changed the mean-field temperature by a median 1%. It changed those stiffnesses and magnon speeds that we would give as values by a median 3%, and one in ten by over 14%, and it reversed the order's stability against small turns in 9 of the metals.", "The remaining notes are on the crystal's structure and ground state.", "In its magnetic order, a distortion strains the crystal by up to 0.5%, which is averaged out in the structure that is given."]}, "run_times": {"this_property": ["r²SCAN single point (12 atoms, 96 k-points, spin-polarised, light settings): 16 s on 4 vCPUs (AMD EPYC).", "r²SCAN single point with exchange couplings (12 atoms, 648 k-points, spin-polarised): 13 min on 8 vCPUs (Intel Xeon).", "UppASD, classical Heisenberg Monte Carlo temperature scan with the model's ground state and spin waves (2 spins and 712 couplings per cell, supercells of some thousands of spins): 4.3 min on 2 vCPUs (AMD EPYC).", "Together these used 2.0 vCPU-hours."]}}